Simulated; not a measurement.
{"what": "the Ti 2p XPS line, atom by atom", "series": ["the Ti 2p line in this stack, by the atom's bonds and depth, with typical atoms of the commonest and the most unlike bondings", "the Ti 2p line of Ti in each bonding at an interface, from that of the TiN electrode there, by the stack"], "stack": "amorphous Al₂O₃ between TiN(001) electrodes with 5.2 more O per nm²", "model": "The clean cell has 312 atoms and an area of 116 Å², with sides of 10.8 and 10.8 Å. It repeats the electrode and the oxide with no vacuum, so it's a shorted capacitor with two interfaces, whose outer planes of metal are 18.9 Å apart. The electrode is 5 atomic planes of rock-salt TiN(001). It has r²SCAN's lattice. The oxide has 6 O atoms beyond its formula for each interface. So thin a glass lies partly in layers along the electrodes. The learned potential PET-MAD melted the oxide and cooled it over 19 ps to its bulk's density, with springs that kept the electrode whole and the layers from mixing. r²SCAN took the lowest of 3 such stacks, tried 14 local disturbances on it (none of the last round lowered it by over 0.06 eV), and relaxed its atoms and period. It is one model, and a real interface has many structures. A barrier comes from a straight line through the oxide's inner potentials, extended towards the metal, though in a glass they can bend. ", "method": "XPS binding energies by ΔSCF in VASP 6.6.1, with plane waves to 420 eV and PAW potentials, in the meta-GGA r²SCAN, the meta-GGA LAK and the GGA PBEsol, each self-consistent. A binding energy is the total energy with one core electron taken from one atom, less the ground state's, with the atoms held. The valence electrons relax about the hole. The hole is spherical and has no spin, and the other core electrons are frozen, so there are no multiplets, spin–orbit splittings, satellites or widths. The structures were relaxed beforehand in our DFT code's r²SCAN. The runs have the one k-point (¼, ¼, 0), 0.2 eV of Gaussian smearing and no spin. The electron goes to the Fermi level, so the cell stays neutral. The hole's periodic images are removed by this study's own model of a Gaussian charge between grounded plates, with the oxide's calculated optical permittivity. The metal's electrons screen the hole, partly on its own atom, whose gain is counted in the bands within about 1 eV of the Fermi level. Holes are made only in the metal and within about 5.5 Å of it, since in so small a cell a further one and its images can pull the oxide's conduction band down to the Fermi level. The PAW files are Al_GW, N, O and Ti_sv. Where mixing didn't settle, a run went on by direct minimisation, and any error from FEXCP is that first try's.", "known_errors": "Against measurements, this study's HSE06 values (r²SCAN's at metals) were off on average by 0.32 eV (28.4%) in 55 shifts of atoms at interfaces or defects (with the right sign in 50 of the 51 of 0.3 eV or more), 0.33 eV (12.1%) in 16 shifts between layers (with the right sign in 16 of the 16 of 0.3 eV or more) and 0.42 eV (42% of a typical shift of 1 eV) in 38 lines counted from another element's or from a metal's Fermi level. Our marks are 25% with nine right signs in ten for each of the first two groups, and 0.5 eV for the third. By those, the first misses. Without GeO₂'s values, whose miss led us to change Ge's PAW file, the first group was 0.29 eV (26.6%) off, and the first misses. 49 more measured values have no calculated one. A measured peak's assignment to a bonding is itself often inferred, and some were measured on another shell, as Ga's and Ge's 3d. As a test of the frozen core, HSE06's shifts between gas molecules were set against all-electron ΔSCF in PySCF: Ti 2p was, in one shift, 0.29 eV (7%) too large. The oxide's binding energies include this model's interface dipole, and are probably too high: against 18 measurements, such stacks' barriers for electrons in our DFT code's HSE06 were 0.8 eV off on average (25%) with oxidised interfaces and 1.3 eV (42%) with stoichiometric ones, mostly too low. In r²SCAN, in two stacks on Ru, a 4 × 4 mesh of k-points lowered the metal's line by 0.12 to 0.13 eV, which can be most of a metal atom's shift, and six of the oxide's by up to 0.06 eV (6% of a shift of 1 eV). In four stacks, twice the area moved eight of the oxide's lines by −0.07 to +0.12 eV. It raised most those whose hole draws part of an electron into the oxide, as happens where the barrier is low. ", "conventions": "A shift is positive where the binding energy is higher, and counts from a layer's mean line in the clean stack: Ti 2p from that of the electrode. A mean line is that of the layer's regular inner atoms, with their mean initial state and the mean screening of up to three of them. In the oxide they are those 3 to 5.5 Å from the metal, which screens them more than it would a thick film, and so unevenly that this zero is uncertain by a few tenths of an eV. A shift's initial-state part is that of the core's Kohn–Sham level in the ground state, and its final-state part is the rest, which comes from how the hole is screened. Each binding energy is calculated as a difference from the same line in a gas, and put on an absolute scale by the measured Ti 2p₃/₂ at 465.4 eV in TiCl₄ (as given in Kahk, Faraday Discuss., 236, 364, 2022). A shift uses no measured value. Bader charges are our DFT code's, in r²SCAN, without the hole. Atoms keep their numbers in the clean stack. A depth counts from the plane that divides two layers, which an interface's own atoms can lie on either side of.", "mean_lines": [{"line": "Ti 2p", "layer": "electrode", "inner_atoms": 13, "of_which_a_hole_counts_in_the_mean": 1, "shift_eV": "the zero", "Ti 2p₃/₂ binding energy from the Fermi level, eV": {"r²SCAN": 455.04, "LAK": 454.91, "PBEsol": 455.49}, "standard_deviation_of_their_initial_state_shifts_in_PBEsol_eV": 0.03}], "atoms_with_a_hole": [{"atom": "Ti64", "place": "4.3 Å into the electrode from the electrode's outer plane at interface 1", "bonds_angstrom": {"N70": 2.114, "N54": 2.116, "N59": 2.116, "N60": 2.119, "N82": 2.139, "N30": 2.166}, "bader_charge": 1.8, "Ti 2p shift, eV": {"r²SCAN": 0.0, "LAK": 0.0, "PBEsol": 0.01}, "parts_of_PBEsol's_shift_eV": {"initial_state": 0.01, "final_state": 0.0}, "Ti 2p₃/₂ binding energy from the Fermi level, eV": {"r²SCAN": 455.04, "LAK": 454.91, "PBEsol": 455.49}}, {"atom": "Ti126", "place": "in the electrode's outer plane at interface 1", "bonds_angstrom": {"O228": 1.8, "N106": 2.075, "N115": 2.078, "N114": 2.2, "N122": 2.201, "N92": 2.274}, "bader_charge": 2.07, "Ti 2p shift, eV": {"r²SCAN": 0.94, "LAK": 0.99, "PBEsol": 0.78}, "parts_of_PBEsol's_shift_eV": {"initial_state": 0.48, "final_state": 0.3}, "Ti 2p₃/₂ binding energy from the Fermi level, eV": {"r²SCAN": 455.98, "LAK": 455.9, "PBEsol": 456.26}}], "agreement_of_the_functionals_on_those_shifts": {"margin": 0.1, "all methods": {"on_each_atom's_sign": {"agree": 1, "disagree": 0, "too_close_to_tell": 1}, "on_each_pair's_order": {"agree": 1, "disagree": 0}}, "LAK against r²SCAN": {"on_each_atom's_sign": {"agree": 1, "disagree": 0, "too_close_to_tell": 1}, "on_each_pair's_order": {"agree": 1, "disagree": 0}, "mean_difference": 0.025, "mean_absolute_difference_as_percent_of_the_mean_size": 5.3, "mean_absolute_difference_in_changes_between_atoms_as_percent_of_their_mean_size": 5.3}, "PBEsol against r²SCAN": {"on_each_atom's_sign": {"agree": 1, "disagree": 0, "too_close_to_tell": 1}, "on_each_pair's_order": {"agree": 1, "disagree": 0}, "mean_difference": -0.075, "mean_absolute_difference_as_percent_of_the_mean_size": 18.1, "mean_absolute_difference_in_changes_between_atoms_as_percent_of_their_mean_size": 18.1}}, "PBEsol's initial-state shifts of all the Ti atoms, with no hole": [{"layer": "electrode", "bonded_to": "six N", "atoms": 39, "mean_eV": 0.09, "range_eV": [-0.06, 0.27]}, {"layer": "electrode", "bonded_to": "five N and one O", "atoms": 26, "mean_eV": 0.46, "range_eV": [-0.01, 0.87]}], "median minutes for one hole on 32 CPUs, with each functional starting from the last one's orbitals": {"PBEsol": 8.5, "r²SCAN": 7.5, "LAK": 5.8}, "run_times": ["single points of the ground state in VASP, in PBEsol, then r²SCAN, then LAK (312 atoms): 1,322 s on 32 vCPUs (AMD EPYC).", "single points with a core hole in VASP, in PBEsol, then r²SCAN, then LAK, 2 runs (312 atoms): 1,149 to 1,475 s each on 32 vCPUs (AMD EPYC)."]}